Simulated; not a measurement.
{"step": "(CH3)2NNH2* → CH3N(CH2)NH2* + H*", "covered_by": "O*, 12 in the cell, or 10.7 a nm²", "face": "Mo(110)", "about": "Part of a network of reactions for the thermal atomic layer deposition of Mo on itself. The slab was cut from the crystal at rev-vdW-DF2's lattice (a = 3.149 Å), and is 6.7 Å thick, with its lowest 50% of atoms held. In rev-vdW-DF2's tests of this slab with Cl, CO and an adatom, a finer k-mesh than the energies' moved an energy of adsorption by up to 0.03 eV (1.5%), a wider cell (where the site was the same) by 0.02 eV (0.8%), and more held layers by 0.02 eV (0.9%), where the percentages are of those energies' mean size. ", "method": "Plane-wave PAW DFT in our DFT code. rev-vdW-DF2 made the structures and vibrations, from starts that learned potentials proposed, and r²SCAN+rVV10, optB88-vdW and RPBE are single points on those structures. optB88-vdW is close kin to rev-vdW-DF2, so their agreement shows little. RPBE has no dispersion, so it binds large fragments too weakly, to the slab and to each other. A star marks what is adsorbed. Energies are electronic, with no zero-point energy unless they say so. PET-MAD ran with D3 dispersion. The slab is Mo64, with its lowest 32 atoms held, in a cell of 1.12 nm² by 25 Å, with a dipole correction. Its k-mesh is 2×2 shifted for structures and 3×3 for energies, which are extrapolated from a Gaussian smearing of 0.2 eV. Each energy had a search for lower electronic states. rev-vdW-DF2's also tested for a magnet, and the other methods have spin only where it found one. In a bond or a structure the slab's atoms are marked (s) and the layer's (l), and z is from the slab's highest atom under the layer alone. Atoms count as bonded within 1.22 times the sum of their covalent radii plus 0.1 Å, and hollows of different stacking aren't told apart. Wavenumbers are with the slab held still, so by the reduced mass the stretch of a bond to one of its atoms is too low, by up to about half where that atom is much the lighter. The layer is held still too, so the stretch of a heavy atom's bond to one of its light atoms can be several times too low. The layer's copies are spectators, and whatever the equation names is added to them. Every structure has that same count, which stay whole on the slab but are arranged anew, and its energy is taken against the layer alone, as its own search arranged it, which needn't be the lowest way. What is added can squeeze the spectators into the rest of a small cell, which can cost more than on a wide face at this coverage. Only a metal atom that is added, bare or in a complex, may bond to spectators, and not if one of its ligands is their like. Any other bond to one counts as another species, and so as another step. Whether such a layer would form, or last at a process's temperature, isn't tested here. Each reactant and product is at its lowest found, in a cell of its own with the whole layer.", "the_layer_alone_in_rev-vdW-DF2": {"copies_by_their_bonds": {"O to 3 Mo": 11, "O to 4 Mo": 1}}, "search": "The learned potential PET-MAD began 18 scans and 40 guesses with the bonds half made, tried tops in 112 further arrangements of the spectators, and refined the lowest. DFT tried 2 of its lowest paths, and a lower one may exist. Moves between sites, of the spectators too, are taken to be faster than the step.", "known_errors": ["Against 15 barriers of small molecules on Ru, Rh, Ir and NiAl, derived from measurements (three are those of functionals that match molecular beams, one of them RPBE), the mean absolute error was 0.41 eV (46% of the mean size) in rev-vdW-DF2, 0.50 (55%) in r²SCAN+rVV10, 0.35 (39%) in optB88-vdW and 0.16 (18%) in RPBE. On average rev-vdW-DF2 put the 7 from the gas 0.56 eV (77%) too low, the 5 splittings on the surface 0.29 eV (31%) too low and the 3 recombinations 0.28 eV (22%) too high. In rev-vdW-DF2, 29 differences between them of over 0.2 eV (0.87 on average) were 58% off, and 86% had the right sign. So rev-vdW-DF2 missed our pass mark (0.2 eV and 25%, with differences under 50% off and 85% right in sign). RPBE met it. Trends between faces are barely tested. No measured case had a halogen, a precursor or a large ligand, or was on Mo or a silicide.", "That check is of clean faces. Among spectators only two values were checked, water's binding among O on Ru and CO's barrier to burning among O on Rh (with 0.44 of a layer, against the measured 0.5), and the mean absolute error was 0.18 eV (20% of the mean size) in rev-vdW-DF2, 0.33 (37%) in r²SCAN+rVV10, 0.18 (21%) in optB88-vdW and 0.27 (30%) in RPBE. These are too few for a pass.", "A lower arrangement may exist. A fragment that is no step's reactant has seldom had such a start.", "Of 161 random states and tops on covered faces, a search twice as long from another seed found one lower by over 0.1 eV for 29 (18%), by 1.12 eV at most, and only a higher one for 25. It found one for 1 of the 2 that had none.", "In 14 random cases with no spin in the narrower cells, VASP's r²SCAN+rVV10 gave the saddles' heights over their two ends within 0.008 eV of this program's on average (1.0% of their mean size), and 0.04 eV at worst."], "outcome": "The top is a saddle that was converged on DFT's forces, with a negative curvature along its mode. DFT relaxations from its two sides gave the structures before and after it. Those could stop at 0.05 eV/Å, so either may be a shelf and no true minimum.", "top_above_the_reactants_eV": {"covered": {"r²SCAN+rVV10": 1.62, "optB88-vdW": 1.67, "RPBE": 1.94}, "clean": {"rev-vdW-DF2": 0.5, "r²SCAN+rVV10": 0.52, "optB88-vdW": 0.58, "RPBE": 0.63}}, "top_above_the_free_molecule_eV": {"covered": {"r²SCAN+rVV10": -0.51, "optB88-vdW": -0.36, "RPBE": 1.37, "signs": "differ, but only by RPBE's"}, "clean": {"rev-vdW-DF2": -1.28, "r²SCAN+rVV10": -1.46, "optB88-vdW": -1.22, "RPBE": 0.02}}, "rise_of_the_top_from_the_clean_face_eV": {"r²SCAN+rVV10": 0.95, "optB88-vdW": 0.86, "RPBE": 1.35, "signs": "agree"}, "rates": {"about": "By transition-state theory, at kT/h over the highest in free energy of the top and the two sides, with no tunnelling, diffusion or count of equivalent paths. Where two fragments meet, a constant is per site, and is to be multiplied by both coverages. The adsorbate's atoms vibrate harmonically on a rigid slab, with imaginary modes and those under 50 cm⁻¹ raised to that, which understates the entropy of what is loosely bound. They leave out the layer's own vibrations and the entropy of its arrangements. The products apart have no energy here, so no rise to them is counted.", "°C": [200, 300, 400], "forward": {"rev-vdW-DF2_zero_point_change_to_the_top_eV": -0.16, "rev-vdW-DF2_prefactor_over_the_top_at_300_°C_per_s": "3.5e+12", "log10_rate_constant_per_s": {"rev-vdW-DF2": [-2.7, 0.0, 1.9], "r²SCAN+rVV10": [-3.0, -0.2, 1.7], "optB88-vdW": [-3.5, -0.7, 1.3], "RPBE": [-6.4, -3.0, -0.7], "range": [3.7, 3.0, 2.6], "range_without_RPBE": [0.8, 0.7, 0.6]}}, "from_the_gas": {"about": "Of an ideal gas that is trapped at every collision, and then either leaves or takes this step, on 15 sites a nm². It assumes a free way to where the path begins, which may be a ready hole in the layer, so the real chance may be orders of magnitude lower.", "collisions_per_site_and_s_at_10_Pa": [10000.0, 9500.0, 8700.0], "log10_chance_per_collision_if_the_way_in_is_free": {"rev-vdW-DF2": [-1.5, -2.2, -2.6], "r²SCAN+rVV10": [-0.3, -1.0, -1.6], "optB88-vdW": [-1.6, -2.3, -2.7], "RPBE": [-20.0, -17.5, -15.6], "range": [19.7, 16.5, 14.0], "range_without_RPBE": [1.3, 1.3, 1.1]}}}, "in_rev-vdW-DF2": {"apart": {"(CH3)2NNH2*": "N to 1 Mo (×2)", "H*": "H to 2 Mo"}, "along_the_path": {"before": {"eV_against_the_top_on_the_structures_mesh": -0.61, "parting_C1–H2_Å": 1.11, "bonded": "N to 1 Mo (×2)"}, "top": {"eV_against_the_top_on_the_structures_mesh": 0.0, "parting_C1–H2_Å": 1.42, "bonded": "C to 1 Mo; H to 1 Mo; N to 1 Mo (×2)"}, "after": {"eV_against_the_top_on_the_structures_mesh": -0.95, "parting_C1–H2_Å": 2.55, "bonded": "C to 2 Mo; H to 3 Mo; N to 1 Mo (×2)"}}, "at_the_top": {"bonds_to_the_slab_Å": {"C1–Mo(s)": [2.42], "H2–Mo(s)": [1.81], "N5–Mo(s)": [2.43], "N10–Mo(s)": [2.24]}, "own_bonds_Å": {"C1–N5": 1.5, "N5–C6": 1.49, "N5–N10": 1.45}, "bader_charge_e": -0.07, "bader_charges_e": {"C1": 0.07, "N5": -0.64, "C6": 0.28, "N10": -0.71}, "work_function_eV": {"the_layer_alone": 5.94, "with_it": 4.4}, "wavenumbers_cm-1": "971i 115 146 165 223 292 311 340 423 471 515 617 630 780 842 927 1004 1081 1109 1155 1195 1238 1288 1392 1411 1427 1436 1567 1752 2868 2919 3017 3021 3058 3214 3330", "to_the_nearest_spectators_Å": ["H2–O(l) 2.65", "H3–O(l) 2.67", "N10–O(l) 2.70"], "structure_Å": "C1 0.00 0.00 2.13; H2 -1.13 -0.22 1.30; H3 0.11 -1.03 2.48; H4 -0.60 0.55 2.88; N5 1.37 0.59 2.07; C6 2.17 0.17 3.26; H7 2.30 -0.92 3.21; H8 3.16 0.64 3.21; H9 1.63 0.45 4.18; N10 1.23 2.04 2.05; H11 0.44 2.35 2.64; H12 2.09 2.46 2.45; Mo(s) -0.31 0.16 -0.27; Mo(s) 2.36 0.23 -0.12; Mo(s) 1.19 2.79 -0.06; O(l) -2.89 1.75 1.10; O(l) -0.63 -3.19 1.08; O(l) 2.49 4.15 0.92"}}, "doubts": ["The barrier to getting through the layer from the gas has no estimate here, and may be what limits this step."], "run_times": ["a search for a fragment's layers with the learned potential PET-MAD (89 atoms): 1,288 s on 16 vCPUs (AMD EPYC).", "anneals by molecular dynamics, and relaxations with a learned potential, and not DFT (76 atoms): 125 s on one shared H100.", "relaxations with a learned potential, and not DFT (76 atoms): 2 s on one shared H100.", "rev-vdW-DF2 relaxation of a slab in our DFT code, 5 runs (76 atoms): 40 to 175 s each on 16 vCPUs (AMD EPYC, Intel Xeon).", "rev-vdW-DF2 single point on a slab in our DFT code, with a search for lower electronic states, 4 runs (76 to 88 atoms): 20 to 674 s each on 16 vCPUs (AMD EPYC, Intel Xeon).", "a search for a fragment's poses with the learned potential PET-MAD (76 atoms): 251 s on 16 vCPUs (AMD EPYC).", "a search for a step's saddles with the learned potential PET-MAD, 2 runs (76 to 88 atoms): 519 to 1,349 s each on 16 vCPUs (AMD EPYC).", "a search for a fragment's poses among spectators with the learned potential PET-MAD (88 atoms): 278 s on 16 vCPUs (Intel Xeon).", "rev-vdW-DF2 search for a saddle and its ends in our DFT code, with the learned potential PET-MAD choosing the steps (88 atoms): 975 s on 16 vCPUs (AMD EPYC).", "r²SCAN+rVV10 single point on a slab in our DFT code, with a search for lower electronic states, 2 runs (76 to 88 atoms): 150 to 256 s each on 16 vCPUs (AMD EPYC).", "optB88-vdW single point on a slab in our DFT code, with a search for lower electronic states, 2 runs (76 to 88 atoms): 68 to 200 s each on 16 vCPUs (AMD EPYC, Intel Xeon).", "RPBE single point on a slab in our DFT code, with a search for lower electronic states, 2 runs (76 to 88 atoms): 35 to 135 s each on 16 vCPUs (AMD EPYC, Intel Xeon).", "rev-vdW-DF2 force constants of an adsorbate by finite differences in our DFT code, 2 runs (88 atoms): 626 to 640 s each on 16 vCPUs (AMD EPYC)."]}